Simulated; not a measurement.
{"material": "amorphous Al₀.₈Sm₀.₂O₁.₀₉N₀.₂₇ on GaN", "family": "amorphous insulators on GaN and silicon carbide", "design": {"channel": "GaN", "host": "Al", "guest": "Sm", "share": 0.2, "nitrogen": 0.2}, "what": "one periodic stack of amorphous Al₀.₈Sm₀.₂O₁.₀₉N₀.₂₇ and GaN(0001), with two interfaces", "formula": "Al44Ga120Sm11H18N137O66", "method": "Quenched from the melt with the learned potential PET-MAD, and partly relaxed in r²SCAN (our DFT code) with the channel's inner planes held. The barriers use this stack's line-up, HSE06 edges for the channel, and dielectric-dependent PBE0 edges for the vibrating glass. The channel is two mirrored halves, whose backs are capped with hydrogen and face each other across a gap.", "check_against_measurements": {"summary": "Barriers for holes were compared with 18 photoemission values from three groups, mostly of simple oxides on GaN. A change of insulator within one group's values was 0.63 eV off, against 1.03 eV for predicting no change, but among the metal oxides alone it was hardly better than predicting no change. Barriers for electrons failed the same check (1.6 eV off, no better than no change), and oxynitrides, the interface's own dipole and the other properties are unchecked.", "properties": {"barrier for holes": {"bar": "missed, with an error in a change of 0.63 eV, where 0.5 was allowed and predicting no change gives 1.03", "least_change_taken_as_resolved": "0.65 eV"}}, "failed": {"barrier for electrons": "an error in a change of 1.63 eV, against a bar of 0.50 and 1.60 for predicting no change"}}, "known_limit": "Against 12 measured cases on GaN and SiC, ten of this method's conduction edges were within about 0.8 eV, as often high as low. MgO's was about 3 eV too low, and that of an oxide of Al and Ti 1.5 eV too high. So a change in the barrier for electrons between insulators was no better than predicting none. Where our DFT code holds a lanthanide's 4f shell in the core, it uses pslibrary's PAW files with an added f projector. That projector was set by agreement with VASP, so a repeat in VASP isn't wholly independent.", "caveats": ["The learned potential treated Sm as Y. DFT has Sm with its 4f shell in the core, so the edges leave out any 4f levels.", "By our own rule, a cell is partly crystallised if its cations' strongest Bragg peak is over half a perfect crystal's. Glassy ones have 0.15 to 0.4 of it, and some lie between.", "The hybrid's gaps of these glasses can miss those of real films by about 2 eV either way. Silica's is 9.9 eV against a measured 8.9 (Afanas'ev and Stesmans, 2000), and MgO's barriers on GaN are 2.3 eV for holes and 0.1 for electrons, against a measured 1.2 and 2.8 (Supardan and colleagues, 2019)."], "against_photoemission": "This very pair wasn't compared. In the check's Al₂O₃ on GaN, the insulator's conduction edge over the channel's valence edge is 0.13 eV above the median of 3 series of measurements (whose values span 0.8 eV), and the barrier for holes is within 0.1 eV of the median of 2 series of measurements (whose values span 0.8 eV). Nitrogen moves the valence edge, and this design may miss by another amount.", "quench_ps": 13.8, "partly_crystallised": false, "strongest_bragg_peak_of_the_cations": 0.198, "barriers_ev": {"electrons": 1.592, "holes": 0.634}, "r2scan_gap_at_one_k_point_ev": 1.763, "largest_force_left_ev_angstrom": 0.131, "structure_from_learned_potential": {"lattice_angstrom": [[9.567, 5.524, 0.0], [-9.567, 5.524, 0.0], [0.0, 0.0, 46.419]], "sites_fractional": [["Ga", 0.003, 0.5064, 0.6026], ["Ga", 0.1724, 0.8381, 0.6037], ["Ga", 0.0019, 0.0049, 0.6036], ["Ga", 0.1748, 0.3412, 0.6076], ["Ga", 0.3386, 0.6693, 0.6036], ["Ga", 0.3338, 0.1753, 0.6024], ["Ga", 0.5071, 0.5077, 0.6035], ["Ga", 0.6711, 0.8432, 0.6006], ["Ga", 0.5033, 0.0062, 0.6024], ["Ga", 0.6671, 0.3354, 0.6074], ["Ga", 0.8436, 0.6746, 0.6082], ["Ga", 0.8406, 0.1771, 0.6057], ["N", 0.1734, 0.6726, 0.5904], ["N", 0.3359, 0.0066, 0.5904], ["N", 0.1657, 0.1731, 0.5904], ["N", 0.3395, 0.5039, 0.5907], ["N", 0.5019, 0.8383, 0.5892], ["N", 0.5051, 0.3406, 0.5905], ["N", 0.6744, 0.6744, 0.5911], ["N", 0.8381, 0.0094, 0.5902], ["N", 0.6718, 0.1724, 0.5909], ["N", 0.8335, 0.5049, 0.5919], ["N", 0.0055, 0.8388, 0.5909], ["N", 0.0081, 0.3412, 0.5907], ["Ga", 0.1676, 0.6674, 0.5482], ["Ga", 0.3332, 0.0006, 0.5482], ["Ga", 0.1661, 0.1681, 0.5486], ["Ga", 0.3334, 0.4994, 0.5487], ["Ga", 0.4996, 0.8336, 0.5476], ["Ga", 0.5016, 0.3345, 0.5485], ["Ga", 0.6684, 0.667, 0.5487], ["Ga", 0.8348, 0.0024, 0.5481], ["Ga", 0.6683, 0.1683, 0.5489], ["Ga", 0.8325, 0.5006, 0.5494], ["Ga", 0.9999, 0.8333, 0.5488], ["Ga", 0.0016, 0.334, 0.5489], ["N", 0.0, 0.5, 0.5347], ["N", 0.1667, 0.8333, 0.5347], ["N", 0.0, 0.0, 0.5347], ["N", 0.1667, 0.3333, 0.5347], ["N", 0.3333, 0.6667, 0.5347], ["N", 0.3333, 0.1667, 0.5347], ["N", 0.5, 0.5, 0.5347], ["N", 0.6667, 0.8333, 0.5347], ["N", 0.5, 0.0, 0.5347], ["N", 0.6667, 0.3333, 0.5347], ["N", 0.8333, 0.6667, 0.5347], ["N", 0.8333, 0.1667, 0.5347], ["Ga", 0.0, 0.5, 0.4925], ["Ga", 0.1667, 0.8333, 0.4925], ["Ga", 0.0, 0.0, 0.4925], ["Ga", 0.1667, 0.3333, 0.4925], ["Ga", 0.3333, 0.6667, 0.4925], ["Ga", 0.3333, 0.1667, 0.4925], ["Ga", 0.5, 0.5, 0.4925], ["Ga", 0.6667, 0.8333, 0.4925], ["Ga", 0.5, 0.0, 0.4925], ["Ga", 0.6667, 0.3333, 0.4925], ["Ga", 0.8333, 0.6667, 0.4925], ["Ga", 0.8333, 0.1667, 0.4925], ["N", 0.1667, 0.6667, 0.4788], ["N", 0.3333, 1.0, 0.4788], ["N", 0.1667, 0.1667, 0.4788], ["N", 0.3333, 0.5, 0.4788], ["N", 0.5, 0.8333, 0.4788], ["N", 0.5, 0.3333, 0.4788], ["N", 0.6667, 0.6667, 0.4788], ["N", 0.8333, 1.0, 0.4788], ["N", 0.6667, 0.1667, 0.4788], ["N", 0.8333, 0.5, 0.4788], ["N", 0.0, 0.8333, 0.4788], ["N", 1.0, 0.3333, 0.4788], ["Ga", 0.1667, 0.6667, 0.4366], ["Ga", 0.3333, 1.0, 0.4366], ["Ga", 0.1667, 0.1667, 0.4366], ["Ga", 0.3333, 0.5, 0.4366], ["Ga", 0.5, 0.8333, 0.4366], ["Ga", 0.5, 0.3333, 0.4366], ["Ga", 0.6667, 0.6667, 0.4366], ["Ga", 0.8333, 1.0, 0.4366], ["Ga", 0.6667, 0.1667, 0.4366], ["Ga", 0.8333, 0.5, 0.4366], ["Ga", 0.0, 0.8333, 0.4366], ["Ga", 1.0, 0.3333, 0.4366], ["N", 0.0, 0.5, 0.4228], ["N", 0.1667, 0.8333, 0.4228], ["N", 0.0, 0.0, 0.4228], ["N", 0.1667, 0.3333, 0.4228], ["N", 0.3333, 0.6667, 0.4228], ["N", 0.3333, 0.1667, 0.4228], ["N", 0.5, 0.5, 0.4228], ["N", 0.6667, 0.8333, 0.4228], ["N", 0.5, 0.0, 0.4228], ["N", 0.6667, 0.3333, 0.4228], ["N", 0.8333, 0.6667, 0.4228], ["N", 0.8333, 0.1667, 0.4228], ["Ga", 0.0, 0.5, 0.3806], ["Ga", 0.1667, 0.8333, 0.3806], ["Ga", 0.0, 0.0, 0.3806], ["Ga", 0.1667, 0.3333, 0.3806], ["Ga", 0.3333, 0.6667, 0.3806], ["Ga", 0.3333, 0.1667, 0.3806], ["Ga", 0.5, 0.5, 0.3806], ["Ga", 0.6667, 0.8333, 0.3806], ["Ga", 0.5, 0.0, 0.3806], ["Ga", 0.6667, 0.3333, 0.3806], ["Ga", 0.8333, 0.6667, 0.3806], ["Ga", 0.8333, 0.1667, 0.3806], ["N", 0.1667, 0.6667, 0.3668], ["N", 0.3333, 1.0, 0.3668], ["N", 0.1667, 0.1667, 0.3668], ["N", 0.3333, 0.5, 0.3668], ["N", 0.5, 0.8333, 0.3668], ["N", 0.5, 0.3333, 0.3668], ["N", 0.6667, 0.6667, 0.3668], ["N", 0.8333, 1.0, 0.3668], ["N", 0.6667, 0.1667, 0.3668], ["N", 0.8333, 0.5, 0.3668], ["N", 0.0, 0.8333, 0.3668], ["N", 1.0, 0.3333, 0.3668], ["H", 0.3333, 1.0, 0.3449], ["H", 0.1667, 0.1667, 0.3449], ["H", 0.3333, 0.5, 0.3449], ["H", 0.5, 0.8333, 0.3449], ["H", 0.6667, 0.6667, 0.3449], ["H", 0.6667, 0.1667, 0.3449], ["H", 0.8333, 0.5, 0.3449], ["H", 0.0, 0.8333, 0.3449], ["H", 1.0, 0.3333, 0.3449], ["Ga", 0.0048, 0.5062, 0.0022], ["Ga", 0.1692, 0.8404, 0.0001], ["Ga", 0.9981, 0.0017, 0.0031], ["Ga", 0.1685, 0.3367, 0.9978], ["Ga", 0.3349, 0.6655, 0.9993], ["Ga", 0.3317, 0.1678, 0.9992], ["Ga", 0.4992, 0.4986, 0.9984], ["Ga", 0.6667, 0.8292, 0.0021], ["Ga", 0.4997, 0.9976, 0.9982], ["Ga", 0.668, 0.3296, 0.9987], ["Ga", 0.8331, 0.6658, 0.0019], ["Ga", 0.8296, 0.1649, 0.0022], ["N", 0.1729, 0.6747, 0.0142], ["N", 0.3356, 0.0032, 0.013], ["N", 0.1672, 0.1707, 0.0137], ["N", 0.3352, 0.4997, 0.0135], ["N", 0.5001, 0.8325, 0.0142], ["N", 0.5012, 0.3327, 0.0121], ["N", 0.6658, 0.6614, 0.0146], ["N", 0.8316, 0.9994, 0.0155], ["N", 0.6625, 0.1636, 0.0143], ["N", 0.8327, 0.4981, 0.0137], ["N", 0.9997, 0.8334, 0.0145], ["N", 0.0, 0.3345, 0.0132], ["Ga", 0.1687, 0.6686, 0.0561], ["Ga", 0.3342, 0.0006, 0.0555], ["Ga", 0.1677, 0.1684, 0.0558], ["Ga", 0.3339, 0.5001, 0.0554], ["Ga", 0.4996, 0.8335, 0.0558], ["Ga", 0.5003, 0.3336, 0.055], ["Ga", 0.6659, 0.6654, 0.0564], ["Ga", 0.8327, 0.9998, 0.057], ["Ga", 0.6652, 0.1659, 0.056], ["Ga", 0.8326, 0.499, 0.0561], ["Ga", 0.0003, 0.8331, 0.0565], ["Ga", 0.0008, 0.3333, 0.0558], ["N", 0.0, 0.5, 0.0697], ["N", 0.1667, 0.8333, 0.0697], ["N", 0.0, 0.0, 0.0697], ["N", 0.1667, 0.3333, 0.0697], ["N", 0.3333, 0.6667, 0.0697], ["N", 0.3333, 0.1667, 0.0697], ["N", 0.5, 0.5, 0.0697], ["N", 0.6667, 0.8333, 0.0697], ["N", 0.5, 0.0, 0.0697], ["N", 0.6667, 0.3333, 0.0697], ["N", 0.8333, 0.6667, 0.0697], ["N", 0.8333, 0.1667, 0.0697], ["Ga", 0.0, 0.5, 0.1119], ["Ga", 0.1667, 0.8333, 0.1119], ["Ga", 0.0, 0.0, 0.1119], ["Ga", 0.1667, 0.3333, 0.1119], ["Ga", 0.3333, 0.6667, 0.1119], ["Ga", 0.3333, 0.1667, 0.1119], ["Ga", 0.5, 0.5, 0.1119], ["Ga", 0.6667, 0.8333, 0.1119], ["Ga", 0.5, 0.0, 0.1119], ["Ga", 0.6667, 0.3333, 0.1119], ["Ga", 0.8333, 0.6667, 0.1119], ["Ga", 0.8333, 0.1667, 0.1119], ["N", 0.1667, 0.6667, 0.1257], ["N", 0.3333, 1.0, 0.1257], ["N", 0.1667, 0.1667, 0.1257], ["N", 0.3333, 0.5, 0.1257], ["N", 0.5, 0.8333, 0.1257], ["N", 0.5, 0.3333, 0.1257], ["N", 0.6667, 0.6667, 0.1257], ["N", 0.8333, 1.0, 0.1257], ["N", 0.6667, 0.1667, 0.1257], ["N", 0.8333, 0.5, 0.1257], ["N", 0.0, 0.8333, 0.1257], ["N", 1.0, 0.3333, 0.1257], ["Ga", 0.1667, 0.6667, 0.1679], ["Ga", 0.3333, 1.0, 0.1679], ["Ga", 0.1667, 0.1667, 0.1679], ["Ga", 0.3333, 0.5, 0.1679], ["Ga", 0.5, 0.8333, 0.1679], ["Ga", 0.5, 0.3333, 0.1679], ["Ga", 0.6667, 0.6667, 0.1679], ["Ga", 0.8333, 1.0, 0.1679], ["Ga", 0.6667, 0.1667, 0.1679], ["Ga", 0.8333, 0.5, 0.1679], ["Ga", 0.0, 0.8333, 0.1679], ["Ga", 1.0, 0.3333, 0.1679], ["N", 0.0, 0.5, 0.1816], ["N", 0.1667, 0.8333, 0.1816], ["N", 0.0, 0.0, 0.1816], ["N", 0.1667, 0.3333, 0.1816], ["N", 0.3333, 0.6667, 0.1816], ["N", 0.3333, 0.1667, 0.1816], ["N", 0.5, 0.5, 0.1816], ["N", 0.6667, 0.8333, 0.1816], ["N", 0.5, 0.0, 0.1816], ["N", 0.6667, 0.3333, 0.1816], ["N", 0.8333, 0.6667, 0.1816], ["N", 0.8333, 0.1667, 0.1816], ["Ga", 0.0, 0.5, 0.2238], ["Ga", 0.1667, 0.8333, 0.2238], ["Ga", 0.0, 0.0, 0.2238], ["Ga", 0.1667, 0.3333, 0.2238], ["Ga", 0.3333, 0.6667, 0.2238], ["Ga", 0.3333, 0.1667, 0.2238], ["Ga", 0.5, 0.5, 0.2238], ["Ga", 0.6667, 0.8333, 0.2238], ["Ga", 0.5, 0.0, 0.2238], ["Ga", 0.6667, 0.3333, 0.2238], ["Ga", 0.8333, 0.6667, 0.2238], ["Ga", 0.8333, 0.1667, 0.2238], ["N", 0.1667, 0.6667, 0.2376], ["N", 0.3333, 1.0, 0.2376], ["N", 0.1667, 0.1667, 0.2376], ["N", 0.3333, 0.5, 0.2376], ["N", 0.5, 0.8333, 0.2376], ["N", 0.5, 0.3333, 0.2376], ["N", 0.6667, 0.6667, 0.2376], ["N", 0.8333, 1.0, 0.2376], ["N", 0.6667, 0.1667, 0.2376], ["N", 0.8333, 0.5, 0.2376], ["N", 0.0, 0.8333, 0.2376], ["N", 1.0, 0.3333, 0.2376], ["H", 0.3333, 1.0, 0.2596], ["H", 0.1667, 0.1667, 0.2596], ["H", 0.3333, 0.5, 0.2596], ["H", 0.5, 0.8333, 0.2596], ["H", 0.6667, 0.6667, 0.2596], ["H", 0.6667, 0.1667, 0.2596], ["H", 0.8333, 0.5, 0.2596], ["H", 0.0, 0.8333, 0.2596], ["H", 1.0, 0.3333, 0.2596], ["N", 0.2016, 0.872, 0.8656], ["O", 0.0672, 0.0171, 0.8065], ["Al", 0.8264, 0.9927, 0.9488], ["O", 0.9351, 0.3495, 0.9268], ["Al", 0.7359, 0.6721, 0.8756], ["Al", 0.3191, 0.9735, 0.7628], ["O", 0.9362, 0.0381, 0.8569], ["O", 0.6609, 0.8454, 0.6421], ["O", 0.4302, 0.3605, 0.8957], ["O", 0.1059, 0.0446, 0.91], ["Al", 0.5628, 0.4021, 0.6654], ["Al", 0.892, 0.2528, 0.8204], ["Al", 0.098, 0.6671, 0.6666], ["O", 0.3282, 0.1883, 0.6414], ["O", 0.5249, 0.511, 0.9581], ["Al", 0.0385, 0.8726, 0.6633], ["O", 0.4488, 0.3437, 0.8142], ["Al", 0.3177, 0.0668, 0.8691], ["Al", 0.5194, 0.2268, 0.8145], ["Al", 0.396, 0.733, 0.794], ["N", 0.2344, 0.2674, 0.7642], ["Al", 0.545, 0.6385, 0.8377], ["O", 0.8217, 0.306, 0.8506], ["Al", 0.6699, 0.8559, 0.7091], ["Al", 0.0905, 0.1282, 0.8366], ["Al", 0.4349, 0.3606, 0.8554], ["O", 0.0925, 0.5721, 0.8506], ["Al", 0.0513, 0.5036, 0.7683], ["N", 0.0108, 0.7313, 0.6941], ["N", 0.1253, 0.9222, 0.7602], ["N", 0.4048, 0.3191, 0.6905], ["O", 0.6773, 0.4811, 0.6971], ["Sm", 0.29, 0.8326, 0.9129], ["Al", 0.7293, 0.3118, 0.7615], ["O", 0.8379, 0.6657, 0.9601], ["O", 0.7195, 0.1387, 0.7504], ["O", 0.9698, 0.42, 0.8011], ["O", 0.3735, 0.6821, 0.6431], ["Al", 0.6431, 0.8894, 0.8904], ["O", 0.381, 0.4996, 0.8518], ["O", 0.0622, 0.1848, 0.6889], ["O", 0.1809, 0.3758, 0.9592], ["O", 0.3947, 0.9862, 0.7269], ["Al", 0.6553, 0.1808, 0.8685], ["O", 0.0764, 0.7329, 0.8107], ["O", 0.3379, 0.7365, 0.8283], ["Al", 0.0212, 0.8415, 0.7953], ["Al", 0.2202, 0.2042, 0.6708], ["Al", 0.0308, 0.7716, 0.7339], ["O", 0.1586, 0.8237, 0.6445], ["Sm", 0.327, 0.7348, 0.7263], ["Sm", 0.4902, 0.2503, 0.9268], ["O", 0.039, 0.5565, 0.9635], ["Sm", 0.2056, 0.4882, 0.829], ["Al", 0.0988, 0.0839, 0.7691], ["Al", 0.514, 0.8248, 0.9494], ["O", 0.4854, 0.8021, 0.911], ["Al", 0.3999, 0.3027, 0.7779], ["N", 0.6404, 0.3095, 0.6476], ["Al", 0.8161, 0.657, 0.6978], ["O", 0.6928, 0.7243, 0.6928], ["O", 0.8002, 0.0096, 0.6947], ["N", 0.7764, 0.0684, 0.8084], ["Al", 0.5321, 0.3773, 0.7208], ["O", 0.6724, 0.3023, 0.9593], ["O", 0.655, 0.021, 0.8655], ["O", 0.643, 0.6368, 0.9095], ["O", 0.8997, 0.817, 0.8876], ["O", 0.8452, 0.7066, 0.736], ["Al", 0.9144, 0.0816, 0.6649], ["N", 0.0828, 0.4058, 0.7401], ["N", 0.1878, 0.3583, 0.6487], ["O", 0.3787, 0.5658, 0.7287], ["O", 0.6642, 0.8603, 0.7481], ["O", 0.9885, 0.0093, 0.9629], ["O", 0.0608, 0.2679, 0.8281], ["O", 0.4886, 0.9651, 0.9587], ["N", 0.8014, 0.9917, 0.9114], ["O", 0.251, 0.561, 0.7815], ["Al", 0.7626, 0.0178, 0.7712], ["O", 0.4817, 0.9756, 0.6423], ["O", 0.9331, 0.0604, 0.7585], ["Al", 0.6929, 0.7118, 0.6542], ["O", 0.8738, 0.6064, 0.8662], ["O", 0.3645, 0.053, 0.9059], ["O", 0.1382, 0.8587, 0.959], ["N", 0.8652, 0.2016, 0.6465], ["O", 0.9069, 0.3551, 0.6911], ["O", 0.5277, 0.6848, 0.8009], ["O", 0.3565, 0.6736, 0.9594], ["Al", 0.001, 0.6832, 0.9474], ["Sm", 0.8562, 0.5329, 0.8223], ["Al", 0.575, 0.1072, 0.7258], ["O", 0.8396, 0.7116, 0.7972], ["Al", 0.765, 0.237, 0.9381], ["O", 0.2517, 0.1784, 0.8542], ["O", 0.5055, 0.8169, 0.6934], ["O", 0.9897, 0.9998, 0.6445], ["Al", 0.1021, 0.4578, 0.9417], ["N", 0.1759, 0.5915, 0.6905], ["O", 0.8025, 0.1317, 0.9627], ["Al", 0.7579, 0.972, 0.8419], ["O", 0.1054, 0.6622, 0.7447], ["O", 0.5443, 0.5379, 0.6462], ["N", 0.8541, 0.7146, 0.6487], ["Sm", 0.9448, 0.1972, 0.7235], ["Sm", 0.3972, 0.0792, 0.6706], ["Sm", 0.675, 0.6695, 0.7664], ["N", 0.6739, 0.8209, 0.9612], ["Al", 0.6832, 0.6652, 0.9462], ["Al", 0.1425, 0.0259, 0.945], ["Al", 0.0306, 0.3752, 0.6595], ["Al", 0.1931, 0.7508, 0.8386], ["Sm", 0.3904, 0.5165, 0.9172], ["O", 0.6234, 0.5339, 0.8491], ["O", 0.1789, 0.0241, 0.6815], ["O", 0.6161, 0.1284, 0.6903], ["Sm", 0.9663, 0.472, 0.8879], ["O", 0.3791, 0.8522, 0.7723], ["O", 0.3068, 0.1554, 0.9593], ["O", 0.5289, 0.4448, 0.7559], ["O", 0.6747, 0.2325, 0.9056], ["O", 0.4081, 0.1353, 0.783], ["Al", 0.0222, 0.7661, 0.8818], ["N", 0.055, 0.6827, 0.9117], ["O", 0.6866, 0.3268, 0.7972], ["Sm", 0.3458, 0.526, 0.6777], ["O", 0.8804, 0.4503, 0.7481], ["N", 0.5013, 0.1832, 0.8525], ["O", 0.1941, 0.5198, 0.9087], ["O", 0.5893, 0.2661, 0.7369], ["Al", 0.945, 0.9916, 0.8935], ["Al", 0.0205, 0.4994, 0.716], ["Al", 0.7476, 0.2513, 0.6673], ["O", 0.0174, 0.5172, 0.6428], ["Al", 0.2509, 0.4343, 0.7518], ["Al", 0.5074, 0.8438, 0.6554], ["N", 0.6656, 0.7919, 0.8586]]}, "structure_after_r2scan": {"lattice_angstrom": [[9.567, 5.524, 0.0], [-9.567, 5.524, 0.0], [0.0, 0.0, 46.419]], "sites_fractional": [["Ga", 0.9994, 0.5016, 0.6024], ["Ga", 0.169, 0.8336, 0.6039], ["Ga", 0.9989, 0.0009, 0.6034], ["Ga", 0.1703, 0.3359, 0.607], ["Ga", 0.3354, 0.6647, 0.6031], ["Ga", 0.3292, 0.1693, 0.6023], ["Ga", 0.5033, 0.5024, 0.6031], ["Ga", 0.6676, 0.8381, 0.6005], ["Ga", 0.4999, 0.0009, 0.6023], ["Ga", 0.6628, 0.3295, 0.6074], ["Ga", 0.8403, 0.6708, 0.6075], ["Ga", 0.8366, 0.1722, 0.6054], ["N", 0.1699, 0.6686, 0.5904], ["N", 0.3328, 0.0016, 0.5904], ["N", 0.1623, 0.1685, 0.5899], ["N", 0.3364, 0.4995, 0.5903], ["N", 0.4993, 0.8339, 0.5889], ["N", 0.5008, 0.3352, 0.5906], ["N", 0.6708, 0.6697, 0.5909], ["N", 0.8346, 0.0045, 0.5901], ["N", 0.6681, 0.1677, 0.5907], ["N", 0.83, 0.5002, 0.5917], ["N", 0.0034, 0.8356, 0.5907], ["N", 0.004, 0.3367, 0.5904], ["Ga", 0.1672, 0.6671, 0.5483], ["Ga", 0.3329, 0.0, 0.5483], ["Ga", 0.1657, 0.1676, 0.5484], ["Ga", 0.3332, 0.499, 0.5485], ["Ga", 0.4995, 0.8334, 0.5475], ["Ga", 0.5011, 0.3339, 0.5487], ["Ga", 0.6678, 0.6665, 0.5486], ["Ga", 0.8343, 0.0019, 0.5482], ["Ga", 0.6678, 0.1678, 0.5489], ["Ga", 0.8319, 0.5, 0.5494], ["Ga", 1.0, 0.8333, 0.5488], ["Ga", 0.0011, 0.3335, 0.5488], ["N", 0.0, 0.5, 0.5347], ["N", 0.1667, 0.8333, 0.5347], ["N", 0.0, 0.0, 0.5347], ["N", 0.1667, 0.3333, 0.5347], ["N", 0.3333, 0.6667, 0.5347], ["N", 0.3333, 0.1667, 0.5347], ["N", 0.5, 0.5, 0.5347], ["N", 0.6667, 0.8333, 0.5347], ["N", 0.5, 0.0, 0.5347], ["N", 0.6667, 0.3333, 0.5347], ["N", 0.8333, 0.6667, 0.5347], ["N", 0.8333, 0.1667, 0.5347], ["Ga", 0.0, 0.5, 0.4925], ["Ga", 0.1667, 0.8333, 0.4925], ["Ga", 0.0, 0.0, 0.4925], ["Ga", 0.1667, 0.3333, 0.4925], ["Ga", 0.3333, 0.6667, 0.4925], ["Ga", 0.3333, 0.1667, 0.4925], ["Ga", 0.5, 0.5, 0.4925], ["Ga", 0.6667, 0.8333, 0.4925], ["Ga", 0.5, 0.0, 0.4925], ["Ga", 0.6667, 0.3333, 0.4925], ["Ga", 0.8333, 0.6667, 0.4925], ["Ga", 0.8333, 0.1667, 0.4925], ["N", 0.1667, 0.6667, 0.4788], ["N", 0.3333, 1.0, 0.4788], ["N", 0.1667, 0.1667, 0.4788], ["N", 0.3333, 0.5, 0.4788], ["N", 0.5, 0.8333, 0.4788], ["N", 0.5, 0.3333, 0.4788], ["N", 0.6667, 0.6667, 0.4788], ["N", 0.8333, 1.0, 0.4788], ["N", 0.6667, 0.1667, 0.4788], ["N", 0.8333, 0.5, 0.4788], ["N", 0.0, 0.8333, 0.4788], ["N", 1.0, 0.3333, 0.4788], ["Ga", 0.1667, 0.6667, 0.4366], ["Ga", 0.3333, 1.0, 0.4366], ["Ga", 0.1667, 0.1667, 0.4366], ["Ga", 0.3333, 0.5, 0.4366], ["Ga", 0.5, 0.8333, 0.4366], ["Ga", 0.5, 0.3333, 0.4366], ["Ga", 0.6667, 0.6667, 0.4366], ["Ga", 0.8333, 1.0, 0.4366], ["Ga", 0.6667, 0.1667, 0.4366], ["Ga", 0.8333, 0.5, 0.4366], ["Ga", 0.0, 0.8333, 0.4366], ["Ga", 1.0, 0.3333, 0.4366], ["N", 0.0, 0.5, 0.4228], ["N", 0.1667, 0.8333, 0.4228], ["N", 0.0, 0.0, 0.4228], ["N", 0.1667, 0.3333, 0.4228], ["N", 0.3333, 0.6667, 0.4228], ["N", 0.3333, 0.1667, 0.4228], ["N", 0.5, 0.5, 0.4228], ["N", 0.6667, 0.8333, 0.4228], ["N", 0.5, 0.0, 0.4228], ["N", 0.6667, 0.3333, 0.4228], ["N", 0.8333, 0.6667, 0.4228], ["N", 0.8333, 0.1667, 0.4228], ["Ga", 0.0, 0.5, 0.3806], ["Ga", 0.1667, 0.8333, 0.3806], ["Ga", 0.0, 0.0, 0.3806], ["Ga", 0.1667, 0.3333, 0.3806], ["Ga", 0.3333, 0.6667, 0.3806], ["Ga", 0.3333, 0.1667, 0.3806], ["Ga", 0.5, 0.5, 0.3806], ["Ga", 0.6667, 0.8333, 0.3806], ["Ga", 0.5, 0.0, 0.3806], ["Ga", 0.6667, 0.3333, 0.3806], ["Ga", 0.8333, 0.6667, 0.3806], ["Ga", 0.8333, 0.1667, 0.3806], ["N", 0.1667, 0.6667, 0.3668], ["N", 0.3333, 1.0, 0.3668], ["N", 0.1667, 0.1667, 0.3668], ["N", 0.3333, 0.5, 0.3668], ["N", 0.5, 0.8333, 0.3668], ["N", 0.5, 0.3333, 0.3668], ["N", 0.6667, 0.6667, 0.3668], ["N", 0.8333, 1.0, 0.3668], ["N", 0.6667, 0.1667, 0.3668], ["N", 0.8333, 0.5, 0.3668], ["N", 0.0, 0.8333, 0.3668], ["N", 1.0, 0.3333, 0.3668], ["H", 0.3333, 1.0, 0.3449], ["H", 0.1667, 0.1667, 0.3449], ["H", 0.3333, 0.5, 0.3449], ["H", 0.5, 0.8333, 0.3449], ["H", 0.6667, 0.6667, 0.3449], ["H", 0.6667, 0.1667, 0.3449], ["H", 0.8333, 0.5, 0.3449], ["H", 0.0, 0.8333, 0.3449], ["H", 1.0, 0.3333, 0.3449], ["Ga", 0.0023, 0.5032, 0.0028], ["Ga", 0.1668, 0.8365, 0.9998], ["Ga", 0.9967, 0.9995, 0.003], ["Ga", 0.168, 0.3363, 0.9977], ["Ga", 0.3322, 0.6653, 0.9996], ["Ga", 0.3286, 0.1639, 0.9991], ["Ga", 0.4968, 0.4962, 0.9991], ["Ga", 0.665, 0.8263, 0.0021], ["Ga", 0.5004, 0.9969, 0.9982], ["Ga", 0.6671, 0.3269, 0.9983], ["Ga", 0.8308, 0.6636, 0.0024], ["Ga", 0.8281, 0.1617, 0.0025], ["N", 0.1699, 0.6723, 0.0145], ["N", 0.3341, 0.9998, 0.0128], ["N", 0.1657, 0.1693, 0.0136], ["N", 0.3335, 0.4994, 0.0137], ["N", 0.4994, 0.8317, 0.0143], ["N", 0.4992, 0.3292, 0.012], ["N", 0.664, 0.6592, 0.0151], ["N", 0.8303, 0.9964, 0.0157], ["N", 0.6621, 0.1623, 0.0145], ["N", 0.8304, 0.4957, 0.0139], ["N", 0.9988, 0.8316, 0.0146], ["N", 0.9987, 0.3321, 0.0133], ["Ga", 0.1686, 0.6686, 0.0562], ["Ga", 0.3341, 0.0002, 0.0553], ["Ga", 0.1675, 0.1684, 0.0557], ["Ga", 0.3337, 0.5001, 0.0555], ["Ga", 0.4996, 0.8335, 0.0558], ["Ga", 0.5003, 0.333, 0.0549], ["Ga", 0.6658, 0.6654, 0.0566], ["Ga", 0.8326, 0.9994, 0.057], ["Ga", 0.665, 0.1658, 0.056], ["Ga", 0.8321, 0.4986, 0.0561], ["Ga", 0.0003, 0.833, 0.0565], ["Ga", 0.0007, 0.333, 0.0558], ["N", 0.0, 0.5, 0.0697], ["N", 0.1667, 0.8333, 0.0697], ["N", 0.0, 0.0, 0.0697], ["N", 0.1667, 0.3333, 0.0697], ["N", 0.3333, 0.6667, 0.0697], ["N", 0.3333, 0.1667, 0.0697], ["N", 0.5, 0.5, 0.0697], ["N", 0.6667, 0.8333, 0.0697], ["N", 0.5, 0.0, 0.0697], ["N", 0.6667, 0.3333, 0.0697], ["N", 0.8333, 0.6667, 0.0697], ["N", 0.8333, 0.1667, 0.0697], ["Ga", 0.0, 0.5, 0.1119], ["Ga", 0.1667, 0.8333, 0.1119], ["Ga", 0.0, 0.0, 0.1119], ["Ga", 0.1667, 0.3333, 0.1119], ["Ga", 0.3333, 0.6667, 0.1119], ["Ga", 0.3333, 0.1667, 0.1119], ["Ga", 0.5, 0.5, 0.1119], ["Ga", 0.6667, 0.8333, 0.1119], ["Ga", 0.5, 0.0, 0.1119], ["Ga", 0.6667, 0.3333, 0.1119], ["Ga", 0.8333, 0.6667, 0.1119], ["Ga", 0.8333, 0.1667, 0.1119], ["N", 0.1667, 0.6667, 0.1257], ["N", 0.3333, 1.0, 0.1257], ["N", 0.1667, 0.1667, 0.1257], ["N", 0.3333, 0.5, 0.1257], ["N", 0.5, 0.8333, 0.1257], ["N", 0.5, 0.3333, 0.1257], ["N", 0.6667, 0.6667, 0.1257], ["N", 0.8333, 1.0, 0.1257], ["N", 0.6667, 0.1667, 0.1257], ["N", 0.8333, 0.5, 0.1257], ["N", 0.0, 0.8333, 0.1257], ["N", 1.0, 0.3333, 0.1257], ["Ga", 0.1667, 0.6667, 0.1679], ["Ga", 0.3333, 1.0, 0.1679], ["Ga", 0.1667, 0.1667, 0.1679], ["Ga", 0.3333, 0.5, 0.1679], ["Ga", 0.5, 0.8333, 0.1679], ["Ga", 0.5, 0.3333, 0.1679], ["Ga", 0.6667, 0.6667, 0.1679], ["Ga", 0.8333, 1.0, 0.1679], ["Ga", 0.6667, 0.1667, 0.1679], ["Ga", 0.8333, 0.5, 0.1679], ["Ga", 0.0, 0.8333, 0.1679], ["Ga", 1.0, 0.3333, 0.1679], ["N", 0.0, 0.5, 0.1816], ["N", 0.1667, 0.8333, 0.1816], ["N", 0.0, 0.0, 0.1816], ["N", 0.1667, 0.3333, 0.1816], ["N", 0.3333, 0.6667, 0.1816], ["N", 0.3333, 0.1667, 0.1816], ["N", 0.5, 0.5, 0.1816], ["N", 0.6667, 0.8333, 0.1816], ["N", 0.5, 0.0, 0.1816], ["N", 0.6667, 0.3333, 0.1816], ["N", 0.8333, 0.6667, 0.1816], ["N", 0.8333, 0.1667, 0.1816], ["Ga", 0.0, 0.5, 0.2238], ["Ga", 0.1667, 0.8333, 0.2238], ["Ga", 0.0, 0.0, 0.2238], ["Ga", 0.1667, 0.3333, 0.2238], ["Ga", 0.3333, 0.6667, 0.2238], ["Ga", 0.3333, 0.1667, 0.2238], ["Ga", 0.5, 0.5, 0.2238], ["Ga", 0.6667, 0.8333, 0.2238], ["Ga", 0.5, 0.0, 0.2238], ["Ga", 0.6667, 0.3333, 0.2238], ["Ga", 0.8333, 0.6667, 0.2238], ["Ga", 0.8333, 0.1667, 0.2238], ["N", 0.1667, 0.6667, 0.2376], ["N", 0.3333, 1.0, 0.2376], ["N", 0.1667, 0.1667, 0.2376], ["N", 0.3333, 0.5, 0.2376], ["N", 0.5, 0.8333, 0.2376], ["N", 0.5, 0.3333, 0.2376], ["N", 0.6667, 0.6667, 0.2376], ["N", 0.8333, 1.0, 0.2376], ["N", 0.6667, 0.1667, 0.2376], ["N", 0.8333, 0.5, 0.2376], ["N", 0.0, 0.8333, 0.2376], ["N", 1.0, 0.3333, 0.2376], ["H", 0.3333, 1.0, 0.2596], ["H", 0.1667, 0.1667, 0.2596], ["H", 0.3333, 0.5, 0.2596], ["H", 0.5, 0.8333, 0.2596], ["H", 0.6667, 0.6667, 0.2596], ["H", 0.6667, 0.1667, 0.2596], ["H", 0.8333, 0.5, 0.2596], ["H", 0.0, 0.8333, 0.2596], ["H", 1.0, 0.3333, 0.2596], ["N", 0.1782, 0.8525, 0.8654], ["O", 0.0525, 0.9965, 0.8066], ["Al", 0.8213, 0.9825, 0.9488], ["O", 0.9311, 0.3341, 0.9289], ["Al", 0.7225, 0.6545, 0.8759], ["Al", 0.3031, 0.9571, 0.7631], ["O", 0.9197, 0.0153, 0.8569], ["O", 0.6532, 0.8335, 0.6418], ["O", 0.417, 0.3389, 0.8951], ["O", 0.096, 0.0322, 0.9099], ["Al", 0.5528, 0.3874, 0.6654], ["Al", 0.8727, 0.2275, 0.8193], ["Al", 0.0873, 0.6557, 0.6664], ["O", 0.307, 0.1654, 0.6409], ["O", 0.5173, 0.5058, 0.9593], ["Al", 0.0234, 0.859, 0.6634], ["O", 0.4311, 0.3239, 0.8145], ["Al", 0.3001, 0.0465, 0.8692], ["Al", 0.5013, 0.2056, 0.8146], ["Al", 0.3811, 0.7227, 0.7963], ["N", 0.2137, 0.2496, 0.765], ["Al", 0.5286, 0.6197, 0.8391], ["O", 0.8006, 0.2819, 0.8487], ["Al", 0.658, 0.8408, 0.7086], ["Al", 0.0737, 0.1057, 0.8367], ["Al", 0.4205, 0.3413, 0.8555], ["O", 0.0672, 0.5516, 0.8499], ["Al", 0.0375, 0.4871, 0.7676], ["N", 0.9952, 0.7145, 0.6937], ["N", 0.1106, 0.9079, 0.7597], ["N", 0.3922, 0.3005, 0.6898], ["O", 0.6623, 0.4653, 0.6975], ["Sm", 0.2709, 0.7991, 0.9126], ["Al", 0.712, 0.2915, 0.7612], ["O", 0.829, 0.6572, 0.961], ["O", 0.7012, 0.1184, 0.751], ["O", 0.9544, 0.3931, 0.7994], ["O", 0.3682, 0.6723, 0.6422], ["Al", 0.635, 0.8751, 0.8908], ["O", 0.3667, 0.482, 0.8542], ["O", 0.0507, 0.18, 0.688], ["O", 0.1829, 0.3783, 0.9592], ["O", 0.3803, 0.9684, 0.7271], ["Al", 0.6392, 0.1591, 0.8676], ["O", 0.0644, 0.7146, 0.8092], ["O", 0.3206, 0.7219, 0.8303], ["Al", 0.0069, 0.8229, 0.7948], ["Al", 0.2042, 0.1898, 0.6698], ["Al", 0.0171, 0.7588, 0.7336], ["O", 0.1512, 0.8162, 0.6449], ["Sm", 0.3157, 0.7129, 0.729], ["Sm", 0.4824, 0.2301, 0.9264], ["O", 0.032, 0.5491, 0.9641], ["Sm", 0.1887, 0.4665, 0.8288], ["Al", 0.0814, 0.0649, 0.7697], ["Al", 0.5112, 0.8223, 0.9496], ["O", 0.4811, 0.7841, 0.9118], ["Al", 0.3786, 0.2801, 0.7785], ["N", 0.6322, 0.2984, 0.6473], ["Al", 0.8016, 0.6402, 0.6986], ["O", 0.6805, 0.7084, 0.6922], ["O", 0.7908, 0.992, 0.6941], ["N", 0.7545, 0.0424, 0.8084], ["Al", 0.5153, 0.3568, 0.7209], ["O", 0.6734, 0.294, 0.9593], ["O", 0.6397, 0.0005, 0.8655], ["O", 0.6346, 0.6161, 0.9102], ["O", 0.8839, 0.8018, 0.8889], ["O", 0.8319, 0.6926, 0.736], ["Al", 0.9028, 0.0704, 0.6647], ["N", 0.086, 0.4065, 0.7383], ["N", 0.178, 0.3452, 0.6477], ["O", 0.3816, 0.5487, 0.7303], ["O", 0.643, 0.8438, 0.7472], ["O", 0.9826, 0.999, 0.963], ["O", 0.0394, 0.2412, 0.8277], ["O", 0.5, 0.9719, 0.9586], ["N", 0.7932, 0.9836, 0.9115], ["O", 0.2411, 0.5536, 0.781], ["Al", 0.743, 0.9964, 0.7711], ["O", 0.4755, 0.9639, 0.6417], ["O", 0.9138, 0.0366, 0.7593], ["Al", 0.6853, 0.6996, 0.6537], ["O", 0.8529, 0.591, 0.8666], ["O", 0.351, 0.0289, 0.9054], ["O", 0.1295, 0.8462, 0.9588], ["N", 0.8553, 0.1911, 0.6462], ["O", 0.8979, 0.3469, 0.6904], ["O", 0.5075, 0.6676, 0.8029], ["O", 0.3472, 0.6814, 0.9601], ["Al", 0.9884, 0.6709, 0.9479], ["Sm", 0.8385, 0.5129, 0.8219], ["Al", 0.5614, 0.0882, 0.7257], ["O", 0.8252, 0.6959, 0.7973], ["Al", 0.7595, 0.2199, 0.9385], ["O", 0.2353, 0.1588, 0.8541], ["O", 0.4942, 0.8011, 0.6929], ["O", 0.9819, 0.9929, 0.644], ["Al", 0.0959, 0.4537, 0.9421], ["N", 0.1672, 0.5829, 0.6901], ["O", 0.799, 0.1198, 0.9636], ["Al", 0.7417, 0.9499, 0.8418], ["O", 0.0851, 0.6466, 0.7449], ["O", 0.5388, 0.5248, 0.6455], ["N", 0.8475, 0.7064, 0.6477], ["Sm", 0.9333, 0.188, 0.7248], ["Sm", 0.3769, 0.056, 0.6719], ["Sm", 0.6513, 0.6478, 0.7664], ["N", 0.6681, 0.8119, 0.9613], ["Al", 0.675, 0.6547, 0.9465], ["Al", 0.1336, 0.0116, 0.9447], ["Al", 0.022, 0.3635, 0.6594], ["Al", 0.172, 0.7315, 0.8387], ["Sm", 0.3807, 0.5025, 0.9166], ["O", 0.6064, 0.5141, 0.8492], ["O", 0.1562, 0.0093, 0.6826], ["O", 0.6094, 0.1124, 0.6905], ["Sm", 0.9347, 0.4435, 0.8883], ["O", 0.3663, 0.8424, 0.7744], ["O", 0.2958, 0.1411, 0.9596], ["O", 0.5087, 0.417, 0.7563], ["O", 0.677, 0.2213, 0.9046], ["O", 0.389, 0.1171, 0.7832], ["Al", 0.0029, 0.7487, 0.8822], ["N", 0.0297, 0.661, 0.9119], ["O", 0.6665, 0.3043, 0.7967], ["Sm", 0.3405, 0.5141, 0.6782], ["O", 0.8662, 0.4239, 0.7472], ["N", 0.4839, 0.1617, 0.8527], ["O", 0.186, 0.5225, 0.9092], ["O", 0.5745, 0.2465, 0.7361], ["Al", 0.934, 0.9773, 0.8937], ["Al", 0.01, 0.4909, 0.7152], ["Al", 0.7372, 0.2386, 0.6674], ["O", 0.0115, 0.5072, 0.6423], ["Al", 0.2437, 0.4208, 0.7524], ["Al", 0.5001, 0.8323, 0.6552], ["N", 0.6521, 0.7727, 0.8595]]}, "definitions": "The barrier for holes is the channel's valence edge less the insulator's, and that for electrons is the insulator's conduction edge less the channel's. By our own rule, the glass's valence edge passes over one filled level for every 20 anions, which in oxides usually puts it 0.2 to 0.7 eV under the highest, and with nitrogen can put it further. Its conduction edge passes over up to as many empty levels that are spread over fewer than ten atoms.", "run_times": ["r²SCAN and HSE06 on the channel's crystal in our DFT code (4 atoms): 11 s on 16 vCPUs (Intel Xeon).", "melt, quench and vibrations of the glass with PET-MAD, 6 runs (118 atoms): 1,243 to 2,029 s each on 4 vCPUs (AMD EPYC, Intel Xeon).", "r²SCAN relaxation of the glass in our DFT code, 6 runs (118 atoms): 107 to 232 s each on 16 vCPUs (AMD EPYC, Intel Xeon).", "levels of the glass in our DFT code, once with HSE06 and twice with dielectric-dependent PBE0, 6 runs (118 atoms): 180 to 576 s each on 16 vCPUs (AMD EPYC, Intel Xeon).", "melt and quench of the insulator on the channel with PET-MAD, 10 runs (306 atoms): 788 to 1,403 s each on 16 vCPUs (AMD EPYC, Intel Xeon).", "r²SCAN relaxation of the stack in our DFT code, 10 runs (396 atoms): 362 to 858 s each on 16 vCPUs (AMD EPYC, Intel Xeon)."]}